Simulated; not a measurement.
{"formula": "Sc3Pd3Al2", "space_group": "P6_3/mcm", "property": "electric field gradients and quadrupole couplings", "method": {"name": "r²SCAN", "program": "our DFT code", "known_error": "In our tests on 74 crystals, 83 quadrupole couplings of various elements lay typically 10% from the measured ones, and within 25% four times in five, though small ones can be far off."}, "notes": ["The gradients are for atoms at rest. Vzz is the tensor's principal value of largest size. A coupling is the size of eQVzz/h, for the isotope's tabulated quadrupole moment Q (Stone, IAEA, INDC(NDS)-0833, 2021).", "The gradient at Pd is what is left of large parts that cancel. In our repeats of gradients over 0.3 × 10²¹ V/m² that passed our other checks, our DFT code's and VASP's sizes differed by over a quarter at 3 of 36 sites of Pd and 12 of 55 of Pt."], "caution": "Some of these results are doubtful; see the notes after them.", "structure": {"cell": {"a": 7.788, "c": 5.36}, "sites": [["Sc", "6g", 0.255, 0, 0.25], ["Pd", "6g", 0.5967, 0, 0.25], ["Al", "4d", "1/3", "2/3", 0]], "relaxed_in": "r²SCAN", "starting_structure": "a calculated one from the Alexandria database"}, "values": {"sites": {"Sc": {"Vzz_1e21_V_per_m2": 1.11, "asymmetry": 0.44, "isotope": "45Sc", "quadrupole_coupling_size_MHz": 5.9, "highest_NQR_line_MHz": 1.24}, "Pd": {"Vzz_1e21_V_per_m2": 9.49, "asymmetry": 0.27, "isotope": "105Pd", "quadrupole_coupling_size_MHz": 152, "highest_NQR_line_MHz": 44.8}, "Al": {"Vzz_1e21_V_per_m2": 0.13, "asymmetry": 0.0, "Vzz_axis": "along c (towards a neighbouring Al)", "isotope": "27Al", "quadrupole_coupling_size_MHz": 0.453, "highest_NQR_line_MHz": 0.136}}}, "ground_state": {"method": "r²SCAN", "program": "our DFT code", "energy_above_hull_meV_per_atom": 44, "magnetic_order": "none"}, "notes_on_the_results": {"notes": ["At Al, a coarser mesh of k-points changes the gradient by 5%.", "By Löwdin's projections, Al's p orbital along the axis of Vzz holds 0.78 electrons, and the two across it 0.90 each on average. These counts move charge from anions to cations, so they compare only between sites with like neighbours, and to about 0.03 electron. In our tests an imbalance of under 0.2 electron followed the gradient poorly.", "At Sc and Pd, a coarser mesh of k-points may change the gradient by up to a quarter, or by 0.04 × 10²¹ V/m² where it is small."]}, "run_times": {"this_property": ["Our DFT code, r²SCAN single point with electric field gradients (16 atoms, 768 k-points): 15 s on 16 vCPUs (AMD EPYC).", "Our DFT code, r²SCAN single point with electric field gradients (16 atoms, 441 k-points): 18 s on 4 vCPUs (AMD EPYC).", "Our DFT code, r²SCAN single point (16 atoms, 441 k-points): 42 s on 4 vCPUs (Intel Xeon).", "Together these used 8.0 vCPU-minutes."]}}